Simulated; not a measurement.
{"formula": "YbGa6", "space_group": "P4/nbm", "property": "electric field gradients and quadrupole couplings", "method": {"name": "r²SCAN", "program": "dft", "known_error": "In our tests on 74 crystals, 83 quadrupole couplings of various elements lay typically 10% from the measured ones, and within 25% four times in five, though small ones can be far off."}, "notes": ["The gradients are for atoms at rest. Vzz is the tensor's principal value of largest size. A coupling is the size of eQVzz/h, for the isotope's tabulated quadrupole moment Q (Stone, IAEA, INDC(NDS)-0833, 2021). A site's number counts its element's sites in the structure's order.", "Spin–orbit coupling is left out, which can move the gradients at and beside Yb. In our tests it moved some heavy elements' by next to nothing, and Bi's in Bi₂Se₃ by over half.", "The remaining notes are on the crystal's structure and ground state.", "r²SCAN binds trivalent Yb too weakly, by about 0.6 eV for each Yb atom beyond its usual error, and divalent YbCl₂ by 0.4, in our tests against measurement. It also puts Yb's filled 4f levels too high, which narrows the gap of a compound of divalent Yb or closes it."], "caution": "The crystal's structure or ground state is in some doubt; see the notes after the results.", "values": {"sites": {"Yb": {"Vzz_1e21_V_per_m2": null}, "Ga1": {"Vzz_1e21_V_per_m2": -1.11, "asymmetry": 0.0, "Vzz_axis": "along c (towards a neighbouring Ga)", "isotope": "69Ga", "quadrupole_coupling_size_MHz": 4.57, "highest_NQR_line_MHz": 2.29}, "Ga2": {"Vzz_1e21_V_per_m2": -9.05, "asymmetry": 0.65, "Vzz_axis": "towards a neighbouring Ga", "isotope": "69Ga", "quadrupole_coupling_size_MHz": 37.4, "highest_NQR_line_MHz": 20.0}}}, "structure": {"origin_choice": 2, "cell": {"a": 5.947, "c": 7.63}, "sites": [["Yb", "2c", 0.75, 0.25, 0], ["Ga", "4g", 0.25, 0.25, 0.1579], ["Ga", "8m", 0.0271, 0.9729, 0.342]], "relaxed_in": "r²SCAN", "starting_structure": "a calculated one from the Materials Project"}, "ground_state": {"method": "r²SCAN", "program": "dft", "energy_above_hull_meV_per_atom": 6, "magnetic_order": "none"}, "notes_on_the_results": {"notes": ["In 10²¹ V/m², Vzz comes out as −1.18 (asymmetry 0.00) at Yb. That isn't given as a value, since the f shell may be partly filled, and this calculation can't be relied on for which of its orbitals are filled.", "By Löwdin's projections, Ga1's p orbital along the axis of Vzz holds 0.75 electrons, and the two across it 0.77 each on average; Ga2's p orbital along the axis of Vzz holds 0.77 electrons, and the two across it 0.58 each on average. These counts move charge from anions to cations, so they compare only between sites with like neighbours, and to about 0.03 electron. In our tests an imbalance of under 0.2 electron followed the gradient poorly.", "The remaining notes are on the crystal's structure and ground state.", "The crystal lies 6 meV per atom above another structure of this formula, one built by analogy in space group P2/c.", "Spin–orbit coupling takes the ground state's density of states at the Fermi level from 0.32 to 0.55 per eV per atom. So large a change may come from a sharp peak, and is then unreliable."]}, "run_times": {"this_property": ["r²SCAN single point with electric field gradients (14 atoms, 720 k-points): 36 s on 16 vCPUs (AMD EPYC).", "r²SCAN single point with electric field gradients (14 atoms, 360 k-points): 46 s on 4 vCPUs (AMD EPYC).", "r²SCAN single point (14 atoms, 360 k-points): 61 s on 4 vCPUs (AMD EPYC).", "Together these used 17 vCPU-minutes."]}}